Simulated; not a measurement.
{"formula": "Tl2Cu2NpS4", "space_group": "C2/m", "property": "electric field gradients and quadrupole couplings", "method": {"name": "r²SCAN", "program": "dft", "known_error": "In our tests on 74 crystals, none a known magnet or with a U, 83 quadrupole couplings lay typically 10% from the measured ones, but small ones can be far off, and in four salts with nearly degenerate d orbitals Fe's Mössbauer splittings were mostly 1.6 to 3 times too large."}, "notes": ["The gradients are for atoms at rest. Vzz is the tensor's principal value of largest size. A coupling is the size of eQVzz/h, for the isotope's tabulated quadrupole moment Q (Stone, IAEA, INDC(NDS)-0833, 2021). A site's number counts its element's sites in the structure's order.", "Spin–orbit coupling is left out, which can move the gradients at and beside Tl and Np. In our tests it moved some heavy elements' by next to nothing, and Bi's in Bi₂Se₃ by over half.", "We haven't compared a gradient at Tl with measurement, so the known error doesn't cover it.", "The gradients are those of the magnetic state, whose order, uneven filling of the orbitals or slight distortion can give a site a gradient or an asymmetry that the structure's symmetry forbids. Where it makes a site's atoms differ, the largest is given. An NQR line leaves out the hyperfine field of that order, which would split it.", "The remaining notes are on the crystal's structure and ground state.", "A partly filled 5f shell has several states in r²SCAN, and a calculation can end in one that is up to 0.1 eV per atom above the lowest, with another gap and another ranking of the magnetic orders.", "The ground state's moments on neptunium are the spins alone, without the orbital moments that spin–orbit coupling brings. The real moments on neptunium, and their order, may be quite different, or they may vanish.", "r²SCAN puts the filled 5f levels of neptunium too high and the empty ones too low, so the real gap may be much wider than r²SCAN's.", "r²SCAN can choose the wrong magnetic order, or give one to a crystal that really has none."], "caution": "The crystal's structure or ground state is in some doubt; see the notes after the results.", "structure": {"cell": {"a": 14.276, "b": 3.944, "c": 7.688, "beta": 109.43}, "sites": [["Tl", "4i", 0.1401, 0, 0.5725], ["Cu", "4i", 0.3176, 0, 0.0128], ["Np", "2a", 0, 0, 0], ["S", "4i", 0.1988, 0, 0.1675], ["S", "4i", 0.476, 0, 0.2264]], "relaxed_in": "r²SCAN", "starting_structure": "a calculated one from the Alexandria database"}, "values": {"sites": {"Tl": {"Vzz_1e21_V_per_m2": -3.88, "asymmetry": 0.09}, "Cu": {"Vzz_1e21_V_per_m2": -1.11, "asymmetry": 0.43, "Vzz_axis": "along b", "isotope": "63Cu", "quadrupole_coupling_size_MHz": 5.9, "highest_NQR_line_MHz": 3.04}, "Np": {"Vzz_1e21_V_per_m2": null}, "S1": {"Vzz_1e21_V_per_m2": -3.5, "asymmetry": 0.07, "isotope": "33S", "quadrupole_coupling_size_MHz": 5.88, "highest_NQR_line_MHz": 2.94}, "S2": {"Vzz_1e21_V_per_m2": 3.69, "asymmetry": 0.1, "isotope": "33S", "quadrupole_coupling_size_MHz": 6.19, "highest_NQR_line_MHz": 3.1}}}, "ground_state": {"method": "r²SCAN", "program": "dft", "energy_above_hull_meV_per_atom": 0, "magnetic_order": "ferromagnetic", "kind_of_order_is_decided_in_this_method": false}, "notes_on_the_results": {"notes": ["In 10²¹ V/m², Vzz comes out as +11.4 (asymmetry 0.20) at Np. That isn't given as a value, since the f shell may be partly filled, and this calculation can't be relied on for which of its orbitals are filled.", "By Löwdin's projections, Cu's d orbitals hold 9.75 electrons, and dxy + dx²−y² − (dxz + dyz)/2 − dz² is −0.02, with z along the axis of Vzz. These counts move charge from anions to cations, so they compare only between sites with like neighbours, and to about 0.03 electron. A positive imbalance makes Vzz more positive, but uneven p orbitals, which aren't counted, often outweigh it.", "The remaining notes are on the crystal's structure and ground state.", "The magnetic order is undecided, since the lowest states are too close to rank with confidence.", "The gap depends on the order: in r²SCAN and on the same k-points, another state, with opposed spins and no net moment, has a gap that is 0.05 eV wider."]}, "run_times": {"this_property": ["r²SCAN single point with electric field gradients (9 atoms, 240 k-points, spin-polarised): 74 s on 16 vCPUs (Intel Xeon).", "r²SCAN single point (9 atoms, 240 k-points, spin-polarised): 53 s on 16 vCPUs (Intel Xeon).", "Together these used 34 vCPU-minutes."]}}